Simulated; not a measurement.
{"formula": "Y2Pd3Ge5", "space_group": "Ibam", "property": "orbital make-up of the electronic states", "method": {"name": "r²SCAN, with Löwdin's projections of the states", "program": "our DFT code", "known_error": "In our tests on 61 crystals, our DFT code and VASP agreed within 0.05 eV on a centre and 1 point on a share nine times in ten, but another choice of orbitals often changes a share by 10 to 60% of itself, and typically moves a centre by 0.1 eV, or by 0.3 for an early metal's d and 0.7 for a metal's p."}, "notes": ["Our DFT code projects the states on free atoms' orbitals, made orthogonal by Löwdin's method, and our own script averages over energy, so counts and shares are approximate.", "A shell's centre is the mean energy of the middle 80% of its filled states, over all its element's atoms, and its marks are the means around their 10% and 90% points. Its count includes its share of the bonds, so a formally empty shell has one too.", "Energies are from the Fermi level, and states are counted down to −12 eV, or −17 for Y 4d, Ge 4s and Ge 4p. A shell may have gaps between its marks, so its centre is a mean and needn't be a level. Weight in a distant band can pull a mark far out, and the centre too.", "Densities of states are of both spins, and are converged to about 5%, except beside narrow peaks and in dips. Those at the Fermi level are averaged over about 0.1 eV, so beside a steep edge they take in its tail.", "The rest of the states lies in shells that aren't named, such as most elements' outer s, or in no orbital, as between the atoms. Most metals' empty p shells aren't projected on, so their neighbours' counts and shares take in part of that weight.", "The d shell of Y is wide enough to take in part of the neighbours' states, so its weight in the filled states and at the Fermi level can be too high."], "structure": {"cell": {"a": 10.183, "b": 11.82, "c": 6.147}, "sites": [["Y", "8j", 0.2286, 0.3698, 0], ["Pd", "4a", 0, 0, 0.25], ["Pd", "8j", 0.1108, 0.6419, 0], ["Ge", "4b", 0.5, 0, 0.25], ["Ge", "8g", 0, 0.2236, 0.25], ["Ge", "8j", 0.1575, 0.1051, 0]], "relaxed_in": "r²SCAN", "starting_structure": "a calculated one from the Alexandria database"}, "values": {"filled_shells": {"Y 4d": {"electrons_per_atom": 2.1, "centre_eV": -2.85, "lower_mark_eV": -8.3, "upper_mark_eV": -0.5}, "Pd 4d": {"electrons_per_atom": 9.2, "centre_eV": -4.24, "lower_mark_eV": -5.9, "upper_mark_eV": -2.4}, "Ge 4s": {"electrons_per_atom": 1.4, "centre_eV": -9.15, "lower_mark_eV": -11.8, "upper_mark_eV": -2.9}, "Ge 4p": {"electrons_per_atom": 2.8, "centre_eV": -3.82, "lower_mark_eV": -7.7, "upper_mark_eV": -1.0}}, "states_at_the_fermi_level_per_eV_per_atom": 0.31, "mean_states_per_eV_per_atom_in_ranges_from_the_fermi_level": {"−1.5 to 0 eV": 0.37, "−0.3 to 0 eV": 0.3, "0 to 0.3 eV": 0.33, "0 to 1.5 eV": 0.39}, "shares_at_the_fermi_level_percent": {"Ge 4p": 39, "Y 4d": 23, "Pd 4d": 21, "Ge 4s": 11, "the rest": 6}, "states_at_the_fermi_level_per_eV_per_atom_of_its_element": {"Y 4d": 0.36, "Pd 4d": 0.21, "Ge 4s": 0.071, "Ge 4p": 0.24}}, "ground_state": {"method": "r²SCAN", "program": "our DFT code", "energy_above_hull_meV_per_atom": 33, "magnetic_order": "none"}, "notes_on_the_results": {"notes": ["Within 1.5 eV of the Fermi level the density of states, per eV and atom and averaged over about 0.1 eV, is highest (0.64) at the upper end of that range. Within 1.5 eV of the Fermi level it is lowest (0.26) at −0.40 eV."]}, "run_times": {"this_property": ["Our DFT code, r²SCAN single point with density of states (20 atoms, 7×7×7 k-mesh, 12×12×12 k-mesh for the density of states): 2.1 min on 16 vCPUs (Intel Xeon)."]}}